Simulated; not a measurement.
{"formula": "KCu2NbSe4", "space_group": "Ama2", "property": "point defect", "of": {"defect": "Nb on Cu's site", "site": ["Cu", "4b", 0.25, 0.3929, 0.2453]}, "method": {"name": "HSE06 supercell at one k-point, with the atoms held where r²SCAN+rVV10 left them after a search in PBEsol, and corrected for its size", "program": "VASP 6.6.1, with our DFT code for the band gap and the permittivities, and pydefect 0.10.1 for the correction"}, "notes": ["Charges from +4 to −2 were calculated, in a supercell of 48 atoms whose images lie 9.5 Å apart. There, at one mean-value k-point, away from Γ, VASP relaxed 28 defect structures with PBEsol, and then, with r²SCAN+rVV10, the best at each charge that the defect held. A relaxation stops, often at its first step in the second functional, once it is predicted to gain under 4 meV more in the first or 8 meV in the second, and that gain is counted. One that runs out of steps may have up to 50 meV left. The size correction (after Kumagai and Oba) uses a static permittivity of 8.4 to 14.1 by axis. Of two sites it is on the one that is lowest at a charge of +4, by 0.11 eV in PBEsol. Its other charges were started only there, and on another site its levels may differ.", "VASP then ran HSE06 on five of the defect's structures and on the perfect cell, with the atoms held. Those are the states that were stable in r²SCAN or might become so, with any other spin that lay lowest in PBEsol but that neither of the two could hold, and the hybrid hasn't tested any other charge. The valence-band top is the perfect cell's highest level, moved by r²SCAN's step from its k-point to the true top, and the gap of 2.2 eV is HSE06's by our DFT code.", "Where Nb has a partly filled d or f shell, its levels are less sure, since its structures and spins come from semilocal functionals, and a hybrid too can misplace such a shell.", "Each charge's spin was chosen at a k-point that splits degenerate levels, and in PBEsol unless another came close there, so a higher one may be the true one. Only the nearest neighbours are listed, so longer bonds may be left out.", "The remaining notes are on the crystal's structure and ground state.", "r²SCAN+rVV10 puts Cu's and Ag's filled d levels too high, so such a compound's gap is typically 0.6 to 1.1 eV too narrow, and can close."], "values": {"host_band_gap_eV": 2.21, "stable_charges": [1, 0, -1], "transition_levels": [{"charges": "+1/0", "above_valence_band_eV": 0.88, "below_conduction_band_eV": 1.34}, {"charges": "0/-1", "above_valence_band_eV": 1.92, "below_conduction_band_eV": 0.29}]}, "structure": {"cell": {"a": 7.62, "b": 18.814, "c": 5.639}, "sites": [["K", "4b", 0.25, 0.1822, 0], ["Cu", "4a", 0, 0, 0.2634], ["Cu", "4b", 0.25, 0.3929, 0.2453], ["Nb", "4b", 0.25, 0.3895, 0.7454], ["Se", "4b", 0.25, 0.2868, 0.4904], ["Se", "4b", 0.25, 0.4972, 0.4972], ["Se", "8c", 0.0089, 0.1076, 0.4964]], "relaxed_in": "r²SCAN+rVV10", "starting_structure": "a measured one from the Crystallography Open Database"}, "ground_state": {"method": "r²SCAN+rVV10", "program": "our DFT code", "energy_above_hull_meV_per_atom": 0, "magnetic_order": "none"}, "notes_on_the_results": {"notes": ["As the Fermi level rises through the gap, the defect's charge goes from +1 to 0, then −1. (+1/0) lies 0.88 eV above the valence-band top and 1.34 eV below the conduction-band bottom. (0/−1) lies 1.92 eV above the valence-band top and 0.29 eV below the conduction-band bottom.", "Counting from the valence-band top, the study from r²SCAN+rVV10's energies, in the same gap, has (+2/+1) at 0.18 eV; (+1/0) at 0.95 eV; (0/−1) at 1.81 eV.", "At a charge of +1, with one unpaired electron and 83% of the atoms' spin on three Nb, it has 4 Se at 2.49 to 2.53 Å and 2 Nb at 2.91 Å, where Cu had 4 Se at 2.42 Å and 2 Nb at 2.82 Å. At a charge of 0, it has 4 Se at 2.49 to 2.54 Å and 2 Nb at 2.91 to 2.94 Å, where Cu had 4 Se at 2.42 Å and 2 Nb at 2.82 Å, and lies 0.3 Å off the site. At a charge of −1, with one unpaired electron and 65% of the atoms' spin on one Nb, it has 4 Se at 2.52 Å and 2 Nb at 2.93 Å, where Cu had 4 Se at 2.42 Å and 2 Nb at 2.82 Å."], "on_the_method": {"known_error": "This sort of defect wasn't checked systematically, but donors' levels deeper than 0.1 eV were 0.3 eV from measured ones on average, and anion vacancies' 0.5 eV."}}, "run_times": {"this_property": ["Our DFT code, r²SCAN single point, 2 runs (16 atoms): 21 s (24 k-points) and 43 s (120 k-points) on 4 vCPUs (AMD EPYC).", "Our DFT code, r²SCAN single point with band energies (16 atoms, 24 k-points, bands at 50 k-points): 20 s on 16 vCPUs (AMD EPYC).", "Our DFT code, r²SCAN single point with band energies (16 atoms, 24 k-points, bands at 18 k-points): 38 s on 4 vCPUs (AMD EPYC).", "Our DFT code, HSE06 single point with band energies (16 atoms, 36 k-points, bands at 3 k-points): 4.2 min on 16 vCPUs (AMD EPYC).", "Our DFT code, r²SCAN single point with band energies (16 atoms, 48 k-points, bands at 4 k-points): 33 s on 4 vCPUs (Intel Xeon).", "Our DFT code, r²SCAN DFPT Γ-point phonons, permittivity and Born charges with their ground state (16 atoms, 48 k-points, further k-points of its own for the field's response): 1.9 min on 16 vCPUs (AMD EPYC).", "Our DFT code, r²SCAN DFPT Γ-point phonons with their ground state (16 atoms, 162 k-points): 2.4 min on 16 vCPUs (AMD EPYC).", "pydefect, finite-size charge corrections, 30 runs: 2 to 4 s each on 4 vCPUs (AMD EPYC), summing to 92 s.", "Its runs, timed or not, include those on the perfect crystal, and the semilocal search for the defect's structures."]}}